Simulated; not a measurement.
{"formula": "NpSn2Cl8", "space_group": "C2/m", "property": "relaxed structure and formation energy", "method": {"name": "r²SCAN+rVV10", "program": "dft", "known_error": "On compounds of Pa to Cm in our tests, with or without rVV10, it missed over 50 measured formation enthalpies by 0.07 to 0.08 eV per atom and 147 volumes by 2.2% on average."}, "notes": ["A learned potential took the relaxation's first steps, and DFT finished it. No distortion of lower symmetry was looked for, except any that an order of spins or orbitals brings, so the crystal may be unstable against one.", "The values with spin–orbit coupling rest on a further run, with no atom moved and the spins started along c. All the others leave it out. With Pa to Cm we haven't tested the coupling's effect on the formation energy against measurement, and it can differ much between functionals and between programs.", "The hull is built from a list of measured and predicted phases of these elements, in the same method. Most of those were relaxed by a learned potential and then loosely by DFT, which in a few left the potential's cell as it was.", "In our tests the cohesive energies of Th to Cm missed by up to 1 eV per atom.", "A label such as Cl1 counts that element's sites, in the structure's order.", "The formation energy is relative to α-Np, grey Sn and Cl₂ molecules.", "Our list of phases has no other structure of this formula, so none was compared.", "A partly filled 5f shell has several states in r²SCAN, and a calculation can end in one that is up to 0.1 eV per atom above the lowest, with another gap and another ranking of the magnetic orders.", "The moments on neptunium are the spins alone, without the orbital moment, which opposes the spin and is usually as large or larger. The real moments on neptunium, and their order, may be quite different, or they may vanish.", "Neptunium has no stable isotope, so this crystal is radioactive.", "With spin–orbit coupling a gap in r²SCAN+rVV10 is usually too narrow, so it needn't be nearer the real one than the gap without.", "r²SCAN+rVV10 can choose the wrong magnetic order, or give one to a crystal that really has none."], "caution": "Some of these results are doubtful; see the notes after them.", "structure": {"cell": {"a": 11.882, "b": 8.881, "c": 6.352, "beta": 107.87}, "sites": [["Np", "2a", 0, 0, 0], ["Sn", "4i", 0.3443, 0, 0.5659], ["Cl", "4i", 0.1245, 0, 0.7387], ["Cl", "4i", 0.4239, 0, 0.2182], ["Cl", "8j", 0.1487, 0.2003, 0.2432]], "relaxed_in": "r²SCAN+rVV10", "before_relaxation": {"source": "a calculated one from the Alexandria database", "space_group": "C2/m", "cell": {"a": 11.925, "b": 9.153, "c": 6.736, "beta": 109.15}, "sites": [["Np", "2a", 0, 0, 0], ["Sn", "4i", 0.3338, 0, 0.5343], ["Cl", "4i", 0.1271, 0, 0.7631], ["Cl", "4i", 0.4246, 0, 0.2329], ["Cl", "8j", 0.1473, 0.1935, 0.2512]]}}, "values": {"formation_energy_eV_per_atom": -1.628, "energy_above_hull_meV_per_atom": 61, "cohesive_energy_eV_per_atom": 3.66, "band_gap_eV": 1.47, "gap_is_direct": true, "least_direct_gap_eV": 1.47, "density_g_per_cm3": 3.95, "volume_Å3_per_atom": 29.0, "magnetic_order": "ferromagnetic", "kind_of_order_is_decided_in_this_method": false, "net_moment_μB_per_formula_unit": 3.0, "formation_energy_with_spin_orbit_eV_per_atom": -1.619, "band_gap_with_spin_orbit_eV": 1.34, "dimensions_of_bonding": 2, "is_polar": false, "nearest_neighbours_Å": {"Np–Cl": 2.54, "Sn–Cl": 2.66}, "neighbours": {"Np": "6 Cl (2 at 2.54 and 4 at 2.65 Å) [NpCl₆ octahedron, angles 85 to 95°]", "Sn": "7 Cl at 2.66 to 3.14 Å", "Cl1": "1 Np at 2.54 Å and 1 Sn at 3.13 Å", "Cl2": "2 Sn at 2.66 and 2.67 Å (98° apart)", "Cl3": "1 Np at 2.65 Å and 2 Sn at 2.92 and 3.14 Å"}, "lowest_mixture_of_other_formulas": [{"formula": "SnCl2", "space_group": "Pnma", "share_of_atoms": 0.409, "formation_energy_eV_per_atom": -1.218, "structure_is_from": "the Materials Project"}, {"formula": "NpCl3", "space_group": "P6_3/m", "share_of_atoms": 0.364, "formation_energy_eV_per_atom": -2.533, "structure_is_from": "the Materials Project"}, {"formula": "SnCl4", "space_group": "P2_1/c", "share_of_atoms": 0.227, "formation_energy_eV_per_atom": -1.183, "structure_is_from": "the Materials Project"}], "energy_above_that_mixture_meV_per_atom": 61}, "notes_on_the_results": {"notes": ["The lowest orders that were compared lie within 1 meV per magnetic atom of each other, so in this method the crystal would order only below about 10 K, if at all, unless other pairs of spins couple more strongly.", "Through its 6 Cl, Np shares edges with 2 Sn, and corners with 6 Sn. Through its 7 Cl, Sn shares edges with 1 Np and 3 Sn, and corners with 3 Np.", "The strongest bonds, judged by their lengths, form layers, and the shortest contact between those is Sn–Cl at 3.13 Å.", "The magnetic order is undecided, since the lowest states are too close to rank with confidence.", "The gap depends on the order: in r²SCAN+rVV10 and on the same k-points, another state, with opposed spins and no net moment, has a gap that is 0.06 eV wider.", "The band gap is direct, at the zone-boundary point k = (1, 0, −0.5). Both edges of the gap belong to the majority spin. r²SCAN puts the filled 5f levels of neptunium too high and the empty ones too low, so the real gap may be much wider than r²SCAN's, as it was by 1.5 to 2 eV in our tests of three dioxides. Here k is in the reciprocal axes of the conventional cell."]}, "run_times": {"relaxation_and_ground_state": ["The learned potential PET-OMat, first guess at the structure, which DFT may not use (11 atoms): 9 s on 4 vCPUs (Intel Xeon).", "r²SCAN+rVV10 single point, 6 runs (11 atoms): from 37 s (30 k-points, light settings) to 2.1 min (30 k-points, spin-polarised) on 4 vCPUs (Intel Xeon), summing to 6.4 min.", "r²SCAN+rVV10 single point, 5 runs (22 atoms, spin-polarised, light settings): from 28 s (16 k-points) to 71 s (24 k-points) on 16 vCPUs (Intel Xeon), summing to 4.0 min.", "r²SCAN+rVV10 relaxation, 5 runs (spin-polarised): from 54 s (11 atoms, 30 k-points, 2 steps) to 5.7 min (11 atoms, 30 k-points, 15 steps) on 16 vCPUs (Intel Xeon), summing to 12 min.", "r²SCAN+rVV10 single point with band energies, 4 runs (11 atoms, spin-polarised): from 40 s (24 k-points, bands at 15 k-points) to 66 s (120 k-points, bands at 18 k-points) on 16 vCPUs (Intel Xeon), summing to 3.8 min.", "r²SCAN+rVV10+SOC single point with band energies, 2 runs (11 atoms, 24 k-points): 2.6 min (bands at 15 k-points) and 4.8 min (with a search for the band edges over many further k-points) on 16 vCPUs (Intel Xeon).", "Together these used 7.7 vCPU-hours."]}}